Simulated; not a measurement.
{"molecule": "AsClBr", "what": "The cross section and rate for the ionisation of bromochloroarsenic by electrons, with its polarisability, in the gas", "formula": "AsBrCl", "about": "Each species is calculated as one molecule in vacuum, in its lowest form found. Molecules are chosen to fill series, and some have never been made.", "series": ["The ions of MClBr, in the gas", "The ions of AsBrX, in the gas", "The ions of AsClX, in the gas", "The ions of AsClₙBr, in the gas", "The ions of AsCl₂₋ₙBrₙ, in the gas", "The ions of AsClBrₙ, in the gas"], "method": {"structure": "The lowest form found of the neutral, a doublet, from starts that the learned potential OrbMol-v2 proposed. It was relaxed in ωB97X-D3(BJ), in PySCF.", "cross_section": "The binary-encounter-Bethe (BEB) model of Kim and Rudd (Phys. Rev. A 50, 3954), a formula with no fitted constant, on the binding and kinetic energies of Hartree–Fock orbitals from PySCF 2.15.1. Those are in def2-TZVP. The level with the largest share (92%) of the orbital that ωB97X-D3(BJ)'s ion lacks is moved to ωB97M-V's vertical ionisation energy, as is any that lies above that, and the others keep Hartree–Fock's energies, which are often too deep. The rates depend strongly on those levels, so they're rougher than the peak. It's the total over all the ions that a collision gives, but leaves out excitation followed by autoionisation. Orbitals of like energies are listed together. Atoms beyond Ne have that basis uncontracted, and SBKJC core potentials, after Huo and Kim (Chem. Phys. Lett. 319, 576). Ionisation from those cores is left out.", "on_G₀W₀'s_levels": "The same sum, on ωB97X-D3(BJ)'s orbitals in that basis, with their binding energies from PySCF's G₀W₀ (density-fitted, by analytic continuation), and with no level moved. Each estimates a band of the photoelectron spectrum, without spin–orbit coupling, though beyond about 20 eV a real band often breaks up into satellites. Levels that DFT puts deeper than 40 eV only keep DFT's energies, and are marked so. A level's make-up is Löwdin's, in the free atoms' orbitals. Each spin has levels of its own, which only roughly stand for the ion's multiplets.", "dipole_and_polarisability": "ωB97M-V without its VV10 term, in PySCF, with all electrons in x2c-TZVPPall and diffuse functions. The polarisability is the electronic part alone, from the dipole in small static fields."}, "checks_against_measurements": ["On 13 measured peak cross sections of main-group molecules (etchants, CO2 and halides of Si, Ga, Ge and Sn), BEB on Hartree–Fock's levels is off by a mean of 1.54 Å² (20.6%), and it misses the limits that were set beforehand (20% in values, 50% in their differences, and 85% of those with the right sign). Its mean signed error is -9.8%, and its largest is 3.71 Å². Its differences between related molecules are 38% off, and 10 of the 11 that are clearly not zero have the right sign. On those 13, BEB on G₀W₀'s levels is off by 22.7%, and misses the limits too. On 7 more (alcohols, oxides of nitrogen and C2H2), which are too few to judge, the two are off by 12.5% and 20.6%, or 16.1% and 19.5% with a rough value for SiMe4.", "The rates, and the cross sections away from the peak, aren't checked.", "On 240 measured photoelectron bands up to 20 eV, of 50 small closed-shell molecules with no metal (matched in order), G₀W₀ is off by a mean of 0.24 eV (1.6%) and at most 1.0 eV, which passes the limit of 3% that was set beforehand. On 58 measured first bands of closed shells, many with heavy atoms, G₀W₀ is off by a mean of 0.15 eV (1.3%) and at most 0.5 eV, which passes the limit of 3% that was set beforehand. Radicals' aren't checked.", "On 16 measured polarisabilities (of hydrides, halides, three metallocenes and OsO4), ωB97M-V is off by a mean of 0.31 Å³ (3.6%), which passes the limit of 6% that was set beforehand, as do its trends. It had no case like this one, so this counts as unchecked."], "vertical_ionisation_energy_eV": {"ωB97M-V": 8.64, "PBE0-D3(BJ)": 8.64, "r²SCAN-D4": 8.6, "B2GP-PLYP-D3(BJ)": 8.56, "CCSD(T)": 8.57}, "Hartree–Fock_orbitals_[binding_eV,kinetic_eV,electrons]": [[9.5, 18.6, 1, "moved to the ionisation energy"], [11.2, 18.9, 1], [11.5, 19.2, 1], [11.7, 18.0, 1], [11.8, 20.9, 2], [12.4, 19.1, 1], [13.1, 20.9, 1], [13.9, 18.8, 2], [14.4, 19.0, 2], [14.7, 19.8, 1], [20.2, 14.1, 1], [22.0, 13.8, 1], [28.5, 13.2, 2], [30.4, 12.9, 2]], "BEB_cross_section_Å²": {"10 eV": 0.176, "12 eV": 0.553, "15 eV": 2.1, "20 eV": 4.89, "30 eV": 8.22, "50 eV": 10.5, "70 eV": 10.7, "100 eV": 10.0, "200 eV": 7.49, "500 eV": 4.19, "1000 eV": 2.49}, "its_peak": {"eV": 62, "Å²": 10.7}, "BEB_rate_coefficient_for_Maxwellian_electrons_m³_per_s": {"kT = 2 eV": {"value": 3.7e-16, "with_the_methods'_highest_and_lowest_ionisation_energies": [3.7e-16, 3.8e-16]}, "kT = 3 eV": {"value": 2.8e-15, "with_the_methods'_highest_and_lowest_ionisation_energies": [2.8e-15, 2.9e-15]}, "kT = 5 eV": {"value": 1.7e-14, "with_the_methods'_highest_and_lowest_ionisation_energies": [1.7e-14, 1.8e-14]}, "kT = 10 eV": {"value": 8.4e-14, "with_the_methods'_highest_and_lowest_ionisation_energies": [8.4e-14, 8.5e-14]}}, "on_G₀W₀'s_levels": {"G₀W₀_levels_[binding_eV,kinetic_eV,electrons,make-up]": [[8.8, 18.5, 1, "67% As 4p"], [11.0, 19.5, 2, "74% Br 4p"], [11.2, 18.7, 1, "79% Br 4p"], [11.3, 21.8, 2, "48% Cl 3p, 34% Br 4p"], [11.6, 19.4, 1, "68% Br 4p, 27% Cl 3p"], [12.5, 19.9, 1, "74% Cl 3p"], [13.1, 18.2, 3, "54% Cl 3p, 24% As 4p"], [13.9, 19.8, 2, "44% Cl 3p, 28% Br 4p"], [18.7, 14.2, 1, "56% As 4s"], [19.6, 14.1, 1, "58% As 4s"], [24.6, 13.8, 2, "70% Br 4s"], [25.9, 12.5, 2, "62% Cl 3s"]], "BEB_cross_section_Å²": {"10 eV": 0.149, "12 eV": 0.694, "15 eV": 2.6, "20 eV": 5.6, "30 eV": 9.26, "50 eV": 11.6, "70 eV": 11.7, "100 eV": 10.9, "200 eV": 8.08, "500 eV": 4.49, "1000 eV": 2.66}, "its_peak": {"eV": 60, "Å²": 11.8}, "BEB_rate_coefficient_for_Maxwellian_electrons_m³_per_s": {"kT = 2 eV": 4.3e-16, "kT = 3 eV": 3.3e-15, "kT = 5 eV": 2e-14, "kT = 10 eV": 9.5e-14}, "agreement": "Its first level, at 8.79 eV, is 2% above ωB97M-V's vertical ionisation energy without its spin–orbit shift. Its peak is 10% above that on Hartree–Fock's levels, and its rate at kT = 3 eV is 16% above theirs."}, "in_ωB97M-V": {"dipole_moment_D": 1.53, "mean_polarisability_Å³": 10.1}, "atoms_in_ωB97X-D3(BJ)_Å": "As 0.000 0.000 0.000; Cl -0.257 0.501 2.076; Br 1.902 -1.287 0.129", "run_times": ["ωB97X-D3(BJ) relaxations of a neutral species, with its vibrations, and its single points in four functionals and with spin–orbit coupling, and its ions at that structure, its Hartree–Fock orbitals and its dipole in small fields, in PySCF (3 atoms): 208 s on 4 vCPUs (AMD EPYC).", "ωB97X-D3(BJ) single points of a neutral and its cation, with the neutral's Hartree–Fock orbitals and G0W0 levels, in PySCF (3 atoms): 72 s on 4 vCPUs (AMD EPYC)."]}